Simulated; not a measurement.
{"material": "amorphous C₄₁N₃₀Si₂₉ at 2.181 g/cm³", "family": "covalent amorphous films", "design": {"base": "C", "second": "N", "second_percent": 30, "third": "Si", "third_percent": 29, "fourth": null, "fourth_percent": 0, "packing": 71}, "nominal_atomic_percent": {"C": 41.0, "N": 30.0, "Si": 29.0}, "method": "One cell of this glass, which learned potentials quenched from the melt and DFT then relaxed. One cell's values scatter about the glass's. Springs hindered gas molecules from forming while it was hot, and where there is Si they also hinder any O from bonding to C or H. The density is an input. So fast a quench leaves far more dangling bonds than a real film has, and the composition may really crystallise or unmix. VASP then calculated the cells in r²SCAN+rVV10 at one k-point, without spin. A cell counts as relaxed if no force is over 0.15 eV/Å. A learned potential proposes how the ions follow a strain or a field, and directions in which it slides are pinned. That can leave one cell's modulus a fifth too high. The moduli are Voigt's averages, an upper bound. Neighbours are counted within 0.4 Å of the sum of their covalent radii but not across four-membered rings, and their means are over the atoms other than hydrogen. The mean bond length averages each kind of bond's median, and leaves out bonds to hydrogen. The formation energy is from the elements' crystals and molecules, whose runs had their own cutoff and k-meshes, with no correction. The electrons' responses are plain r²SCAN's. The spectrum is of independent electrons on a finer mesh, with the empty bands raised by HSE06's shift. The index is at 633 nm, from ε∞ in a finite field, with that spectrum's dispersion. A defect's absorption can pull a cell's index below √ε∞.", "check_against_measurements": {"summary": "Against measurements on deposited films, at their measured densities, this method's mean error, and its root-mean-square error in a change, were: Young's modulus 15% high and 31% (9 cases, and 4 with no value); index 31% high and 76% (10 cases, and 7 with no value); dielectric constant κ 4% low and 23% (13 cases, and 1 with no value). Over amorphous materials of all sorts, they were 1% high and 2% for 50 bond lengths, and 1% high and 13% for 53 coordination numbers. The index did no better than predicting no change. No formation energy or thermal conductivity was compared.", "properties": {"Young's modulus": {"bar": "missed, with an error in a change of 31%, against a bar of 22% and 143% for predicting no change", "least_change_taken_as_resolved": "37%"}, "dielectric constant κ": {"bar": "missed, with an error in a change of 23%, against a bar of 15% and 40% for predicting no change", "least_change_taken_as_resolved": "27%"}, "mean bond length": {"bar": "missed, with an error in a change of 2.7% among films, against a bar of 2% and 22% for predicting no change", "least_change_taken_as_resolved": "4%"}, "mean coordination number": {"bar": "missed, with an error in a change of 13% (15% among films), against a bar of 10% and 69% for predicting no change", "least_change_taken_as_resolved": "17%"}}, "failed": {"refractive index": "an error in a change of 76%, against a bar of 3.5% and 18% for predicting no change"}}, "atoms_in_the_cell": {"C": 41, "N": 30, "Si": 29}, "density_g_per_cm3": 2.181, "youngs_modulus_gpa": 164.037, "mean_coordination": 3.22, "mean_bond_length_angstrom": 1.69, "formation_energy_ev_per_atom": -0.163, "pressure_gpa": -4.346, "bulk_modulus_gpa": 105.023, "shear_modulus_gpa": 66.161, "failures": [], "structure_from_the_learned_potential": {"cubic_cell_side_angstrom": 10.956, "positions_angstrom": {"C": [[10.02, 3.664, 7.308], [6.732, 2.053, 7.388], [9.266, 7.73, 10.942], [9.904, 10.11, 10.216], [5.697, 8.597, 6.654], [7.801, 1.289, 7.345], [8.713, 7.574, 9.579], [10.631, 8.198, 2.392], [2.608, 1.812, 1.439], [10.644, 1.839, 8.781], [1.873, 5.268, 2.009], [10.946, 3.165, 8.193], [10.506, 10.591, 2.095], [9.809, 9.031, 0.244], [5.661, 2.813, 7.5], [9.969, 6.974, 2.23], [10.278, 1.714, 10.082], [3.96, 10.645, 2.3], [0.998, 9.656, 3.721], [6.853, 9.318, 9.366], [6.877, 0.999, 10.157], [10.238, 0.68, 1.202], [4.025, 9.995, 3.615], [2.729, 7.229, 5.441], [0.728, 8.38, 3.309], [4.303, 10.05, 1.026], [9.287, 6.72, 1.015], [5.413, 9.519, 9.437], [10.302, 2.127, 1.507], [3.218, 0.773, 1.95], [5.459, 8.899, 5.377], [7.46, 8.048, 9.161], [2.519, 8.545, 5.871], [10.129, 0.431, 10.78], [5.025, 9.377, 4.279], [0.235, 10.762, 3.338], [6.09, 4.161, 3.715], [10.017, 2.78, 0.161], [9.642, 10.005, 8.689], [10.303, 9.29, 1.562], [5.121, 4.509, 4.562]], "N": [[10.417, 1.014, 6.099], [9.197, 4.419, 2.782], [2.099, 0.611, 5.273], [2.35, 6.377, 2.317], [9.581, 3.952, 10.877], [1.302, 10.478, 7.639], [9.972, 5.047, 6.962], [4.157, 4.791, 5.222], [4.07, 0.21, 7.349], [5.107, 6.3, 2.072], [0.378, 7.612, 7.512], [8.468, 5.682, 4.751], [4.813, 3.572, 0.868], [7.072, 2.234, 10.287], [2.853, 3.954, 9.732], [5.697, 4.64, 9.557], [8.646, 7.592, 6.79], [3.764, 6.646, 10.474], [0.492, 2.578, 3.819], [2.63, 2.242, 7.647], [8.721, 2.771, 4.65], [4.306, 5.585, 7.797], [4.196, 1.493, 9.93], [1.811, 5.037, 7.094], [3.143, 8.675, 8.554], [0.349, 6.038, 4.736], [1.369, 4.225, 1.737], [7.127, 4.498, 1.031], [6.995, 5.695, 7.143], [3.967, 8.757, 0.721]], "Si": [[8.762, 4.918, 1.059], [1.098, 2.572, 2.159], [1.739, 8.776, 7.533], [2.438, 0.669, 6.948], [9.709, 8.109, 8.07], [4.037, 8.286, 9.96], [7.859, 4.213, 4.09], [8.549, 5.9, 6.431], [3.958, 7.027, 1.229], [5.123, 0.1, 10.513], [9.136, 2.182, 6.293], [0.535, 1.057, 4.693], [2.491, 9.978, 4.685], [6.997, 7.488, 7.422], [9.864, 5.875, 3.736], [5.661, 4.752, 1.988], [0.45, 5.988, 6.601], [10.727, 0.281, 7.722], [7.897, 10.846, 8.833], [6.241, 3.64, 10.81], [4.526, 9.565, 7.799], [4.228, 1.768, 8.182], [5.807, 4.669, 7.845], [4.042, 5.246, 9.508], [9.815, 2.827, 3.25], [1.65, 6.957, 3.968], [1.809, 3.656, 8.24], [3.278, 5.698, 6.431], [3.544, 2.768, 10.953]]}}, "structure_relaxed_by_dft": {"cubic_cell_side_angstrom": 10.956, "positions_angstrom": {"C": [[10.016, 3.651, 7.289], [6.725, 2.064, 7.36], [9.302, 7.72, 10.94], [9.881, 10.107, 10.208], [5.688, 8.596, 6.672], [7.789, 1.304, 7.313], [8.759, 7.535, 9.575], [10.64, 8.214, 2.395], [2.552, 1.82, 1.398], [10.632, 1.825, 8.761], [1.811, 5.302, 1.966], [10.924, 3.156, 8.197], [10.554, 10.612, 2.069], [9.822, 9.038, 0.234], [5.641, 2.815, 7.481], [9.996, 6.983, 2.237], [10.251, 1.709, 10.069], [3.943, 10.662, 2.292], [1.046, 9.685, 3.701], [6.85, 9.249, 9.432], [6.872, 0.961, 10.17], [10.231, 0.692, 1.185], [4.105, 10.103, 3.625], [2.744, 7.254, 5.44], [0.743, 8.414, 3.32], [4.336, 10.05, 1.035], [9.313, 6.725, 1.007], [5.405, 9.462, 9.46], [10.25, 2.139, 1.493], [3.114, 0.749, 1.981], [5.498, 8.931, 5.383], [7.49, 8.003, 9.201], [2.584, 8.568, 5.851], [10.107, 0.441, 10.769], [5.077, 9.435, 4.296], [0.284, 10.796, 3.311], [6.091, 4.2, 3.729], [9.988, 2.781, 0.138], [9.63, 9.987, 8.669], [10.339, 9.302, 1.544], [5.116, 4.526, 4.569]], "N": [[10.397, 0.994, 6.072], [9.194, 4.436, 2.77], [2.105, 0.65, 5.287], [2.329, 6.403, 2.278], [9.577, 3.965, 10.852], [1.287, 10.462, 7.615], [9.982, 5.057, 6.972], [4.153, 4.795, 5.244], [4.055, 0.187, 7.377], [5.078, 6.288, 2.1], [0.4, 7.609, 7.48], [8.492, 5.689, 4.755], [4.83, 3.561, 0.877], [7.068, 2.199, 10.3], [2.858, 3.936, 9.748], [5.7, 4.634, 9.577], [8.661, 7.594, 6.786], [3.748, 6.63, 10.483], [0.477, 2.611, 3.811], [2.609, 2.222, 7.684], [8.717, 2.779, 4.629], [4.317, 5.571, 7.815], [4.2, 1.474, 9.939], [1.816, 5.012, 7.109], [3.126, 8.669, 8.569], [0.382, 6.031, 4.73], [1.255, 4.277, 1.724], [7.132, 4.498, 1.039], [7.005, 5.695, 7.149], [3.902, 8.744, 0.732]], "Si": [[8.765, 4.936, 1.04], [1.076, 2.573, 2.132], [1.755, 8.776, 7.531], [2.433, 0.667, 6.961], [9.733, 8.098, 8.053], [3.991, 8.275, 9.988], [7.868, 4.232, 4.085], [8.566, 5.899, 6.437], [3.93, 7.022, 1.244], [5.128, 0.074, 10.548], [9.106, 2.159, 6.263], [0.543, 1.087, 4.681], [2.551, 10.054, 4.65], [7.014, 7.503, 7.413], [9.883, 5.881, 3.727], [5.649, 4.75, 1.975], [0.468, 5.966, 6.587], [10.704, 0.267, 7.698], [7.888, 10.79, 8.886], [6.26, 3.621, 10.819], [4.531, 9.544, 7.829], [4.227, 1.759, 8.193], [5.827, 4.662, 7.871], [4.044, 5.228, 9.531], [9.8, 2.832, 3.233], [1.664, 6.98, 3.948], [1.807, 3.645, 8.279], [3.277, 5.684, 6.466], [3.543, 2.747, 0.03]]}}, "run_times": ["melt and quenches on learned NEPs in LAMMPS, and an anneal on PET-MAD-S 1.6, 6 runs (100 atoms): 3,626 to 5,332 s each on 4 vCPUs (AMD EPYC).", "r²SCAN+rVV10 relaxation in VASP, 5 runs (100 atoms): 300 to 1,509 s each on 16 vCPUs (AMD EPYC, Intel Xeon).", "r²SCAN response to a field in VASP, with no result, 2 runs: 53 to 62 s each on 16 vCPUs (AMD EPYC, Intel Xeon).", "r²SCAN+rVV10 elastic constants in VASP, 5 runs (100 atoms): 916 to 1,699 s each on 16 vCPUs (AMD EPYC).", "HSE06 levels in VASP, 3 runs (100 atoms): 74 to 474 s each on 16 vCPUs (AMD EPYC, Intel Xeon).", "r²SCAN optical spectrum in VASP, 3 runs (100 atoms): 425 to 655 s each on 16 vCPUs (AMD EPYC).", "r²SCAN response to a field in VASP (100 atoms): 2,071 s on 16 vCPUs (AMD EPYC).", "r²SCAN response to a field in VASP (again, by damped steps, as the Born charges had missed their sum rule) (100 atoms): 4,041 s on 16 vCPUs (Intel Xeon).", "r²SCAN+rVV10 force constants in VASP (100 atoms): 652 s on 16 vCPUs (AMD EPYC)."]}